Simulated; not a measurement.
{"formula": "AlAs", "space_group": "F-43m", "property": "phonon-limited carrier mobility", "of": {"carriers": "electrons"}, "method": {"name": "Iterated Boltzmann equation with all phonons and electron–phonon matrix elements in PBEsol at the structure given, dipoles and quadrupoles included, on bands that our own script fitted to HSE06's, without spin–orbit coupling", "program": "ABINIT 10.8.3, and our DFT code for HSE06's bands", "known_error": "It leaves out defects, dopants and two-phonon scattering, and in our tests on ten mobilities it gave 0.7 to 3.2 times the measured value, and typically 1.7 times."}, "notes": ["The remaining notes are on the crystal's structure and ground state.", "The gap in r²SCAN is typically 20 to 30% too narrow, by our tests."], "caution": "Some of these results are doubtful; see the notes after them.", "values": {"drift_mobility_300K_cm2_per_V_s": 550, "weighted_mobility_300K_cm2_per_V_s": 350, "diffusion_coefficient_300K_cm2_per_s": 14, "momentum_relaxation_time_300K_fs": 100, "acoustic_branches_share_of_resistance_to_nearest_5_percent": 15, "conductivity_mass_300K_in_electron_masses": 0.33, "density_of_states_mass_of_all_valleys_300K_in_electron_masses": 0.74, "effective_density_of_states_300K_1e19_per_cm3": 1.6, "modelled_seebeck_coefficient_at_1e18_per_cm3_300K_microvolt_per_K": -400, "modelled_highest_power_factor_300K_microwatt_per_cm_K2": 34, "electronic_permittivity": 8.4, "static_permittivity": 10.4, "highest_phonon_energy_meV": 49}, "structure": {"cell": {"a": 5.678}, "sites": [["Al", "4a", 0, 0, 0], ["As", "4c", 0.25, 0.25, 0.25]], "relaxed_in": "r²SCAN", "starting_structure": "a measured one from the Crystallography Open Database"}, "measured": ["The measured static permittivity is 10.06, at 300 K, from the refractive index (Fern and Onton, Journal of Applied Physics, 1971).", "The measured electronic permittivity is 8.16, at 300 K (quoted by Skelton et al., arXiv:2005.00277, 2020).", "A static permittivity can change greatly with temperature where a phonon is soft."], "ground_state": {"method": "r²SCAN", "program": "our DFT code", "energy_above_hull_meV_per_atom": 0, "magnetic_order": "none"}, "notes_on_the_results": {"notes": ["The power factor isn't converged with the carriers' mesh of wavevectors.", "The electrons lie in three valleys at X.", "The permittivities are PBEsol's, with its gap widened by 0.76 eV, as much as HSE06 widens it between PBEsol's edges. 1/ε∞ − 1/ε₀, together with the polar phonons' energy, sets how strongly those of long wavelength scatter. At shorter wavelengths the scattering keeps more of PBEsol's own screening.", "The Seebeck coefficient and the power factor are from a model with these carriers alone, in which the conductivity is a power of the energy, fitted to the Boltzmann equation's solution. The power factor is the highest within the doping that the model covers, at about 10¹⁹ per cm³. The model leaves out scattering by dopants, screening by their carriers, and phonon drag. In our tests on 19 samples of seven crystals, within the doping that it covers, it gave 0.3 to 1.4 times the measured Seebeck coefficients, and typically 0.8 times. It gave 1.2 to 6 times four measured power factors. With a third as many wavevectors the power factor is 32% higher, so it isn't converged and is probably too high.", "With PBEsol's own bands (conductivity mass 0.33 mₑ) and electronic permittivity (9.6), the mobility would be about the same. With a third as many wavevectors for the carriers, the mobility is 16% higher, so a finer mesh would probably lower it further."]}, "run_times": {"this_property": ["ABINIT, PBEsol search for band valleys with its ground state (2 atoms): 29 s on 32 vCPUs (AMD EPYC).", "ABINIT, PBEsol DFPT electron–phonon coupling with its ground state and iterative Boltzmann mobilities (2 atoms, 4×4×4 q-mesh, k-meshes up to 60×60×60 near the band edge): 3.5 min on 32 vCPUs (AMD EPYC)."]}}